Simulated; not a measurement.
{"formula": "LaCu2", "space_group": "P6/mmm", "property": "relaxed structure and ground state", "method": {"name": "HSEsol", "program": "dft", "in_general": "The crystal is relaxed with density functional theory in a plane-wave PAW code, using HSEsol, a hybrid of PBEsol with a quarter of exact exchange at short range, with spin. DFT starts from a learned potential's guess (PET-MAD or PET-OMat) where that lies near the starting structure, and from the starting structure too where the guess goes far. A few collinear magnetic orders are tried wherever a moment survives, and the relaxation keeps the starting symmetry unless such an order lowers it. All this is at 0 K, for perfectly ordered crystals, without zero-point energy, spin–orbit coupling, a Hubbard U or long-range dispersion forces. Here r²SCAN relaxes each crystal first and searches its magnetic orders. HSEsol then relaxes it again on a coarser k-mesh, and its energy is corrected to the usual mesh by the change that r²SCAN shows between the two. In HSE06, where we tested it, that leaves an error of about 2 meV per atom in an insulator, and up to 20 in a metal. Where both functionals give a crystal no moments and a gap of over 0.15 eV, and r²SCAN shows that the coarser mesh displaces its structure, that is corrected in the same way.", "caveats": ["HSEsol keeps HSE06's screening length, which HSE06's authors chose partly by its agreement with 13 solids' measured band gaps."]}, "notes": ["HSEsol began from r²SCAN's result, and ran on a coarser k-mesh. Its energy is corrected to the usual mesh by the change that r²SCAN shows between the two, which in a metal leaves it uncertain by 5 to 20 meV per atom."], "values": {"volume_Å3_per_atom": 20.36, "density_g_per_cm3": 7.23, "formation_energy_eV_per_atom": -0.175, "band_gap_eV": 0.0, "magnetic_order": "none"}, "structure": {"cell": {"a": 4.309, "c": 3.799}, "sites": [["La", "1a", 0, 0, 0], ["Cu", "2d", "1/3", "2/3", 0.5]], "relaxed_in": "HSEsol", "starting_structure": "a measured one from the Crystallography Open Database", "before_relaxation": {"space_group": "P6/mmm", "cell": {"a": 4.345, "c": 3.819}, "sites": [["La", "1a", 0, 0, 0], ["Cu", "2d", "1/3", "2/3", 0.5]]}}, "measured": ["Measured at an unlisted temperature: a = 4.345 Å and c = 3.819 Å (Cirafici and Palenzona, Journal of the Less-Common Metals 53, 199, 1977; COD 1524225). The relaxed volume is 2.2% smaller."], "notes_on_the_results": {"notes": ["Relaxed LaCu₂: space group P6/mmm, 3 atoms in the primitive cell, 20.36 Å³ per atom, 7.23 g/cm³", "Neighbours: La has 12 Cu at 3.13 Å and 2 La at 3.80 Å. Cu has 3 Cu at 2.49 Å and 6 La at 3.13 Å.", "Formation energy: −0.175 eV per atom, from double hcp La (space group P6_3/mmc) and fcc Cu (space group Fm-3m).", "Magnetism: no moments. No lower state with moments came from a search in r²SCAN.", "r²SCAN had relaxed the crystal to 20.64 Å³ per atom.", "Band gap (HSEsol): none, so it is a metal."]}, "run_times": {"this_calculation": ["r²SCAN single point, 12 runs: from 2 s (3 atoms, 640 k-points, light settings) to 25 s (3 atoms, 576 k-points, spin-polarised, light settings) on 4 vCPUs, summing to 2.4 min.", "r²SCAN relaxation (3 atoms, 810 k-points, 5 steps): 33 s on 4 vCPUs (Intel Xeon).", "r²SCAN relaxation (3 atoms, 4,352 k-points, 5 steps): 18 s on 16 vCPUs (AMD EPYC).", "HSEsol relaxation (3 atoms, 392 k-points, 5 steps): 3.2 min on 16 vCPUs (AMD EPYC).", "Together these used 68 vCPU-minutes."]}}